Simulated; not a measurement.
{"formula": "BiI3", "space_group": "P-31m", "property": "refractive index and optical absorption", "method": {"name": "r²SCAN with spin–orbit coupling, by independent particles, with the shift that would give HSE06's gap without the coupling, and without excitons, local fields or phonons", "program": "dft", "known_error": "In our tests it missed 15 measured gaps of compounds of Tl, Pb or Bi by 0.4 eV on average, mostly too low, and eight refractive indices were 4% too high."}, "notes": ["Each transition is smeared by 0.1 eV, which limits how well an onset is placed.", "Local fields would lower the index and the absorption most for light polarised perpendicular to its layers. In our tests on four layered semiconductors, that index less the one within the layers was 0.2 to 0.6 too high, so a large birefringence may be half the real one, and a small one many times too small or of the wrong sign.", "The remaining notes are on the crystal's structure and ground state.", "Without spin–orbit coupling, the gap in r²SCAN+rVV10 of a compound of Pb, Bi or Po can be far wider than the real one, as it is in PbTe and Bi₂Te₃.", "With spin–orbit coupling a gap in r²SCAN+rVV10 is usually too narrow, so it needn't be nearer the real one than the gap without."], "values": {"refractive_index_at_long_wavelengths": 2.8, "electronic_permittivity": 7.86, "refractive_index_at_589_nm": 3.74, "refractive_index_at_589_nm_by_polarisation": {"across c": 3.85, "along c": 3.51}, "birefringence_at_long_wavelengths": 0.125, "birefringence_at_589_nm": 0.342, "abbe_number": null, "onset_of_direct_absorption_at_1_per_μm_eV": 1.63, "onset_above_band_gap_eV": 0.05, "onset_of_direct_absorption_at_10_per_μm_eV": 2.06, "direct_absorption_at_589_nm_per_μm": 12, "efficiency_of_an_ideal_solar_cell_0.5_μm_thick_by_direct_absorption_percent": 29.0}, "measured": ["Measured on BiI3 (R-3): electronic permittivity 6.4 (along c).", "Measured on BiI3 (R-3): electronic permittivity 7.1 (in the basal plane).", "Measured on BiI3 (R-3): refractive index 3.13 (single crystal, at 1000 nm).", "Measured on BiI3 (R-3): refractive index 2.48 (single crystal, in the basal plane).", "Measured on BiI3 (R-3): refractive index 2.26 (single crystal, along c).", "Measured on BiI3 (R-3): size of the birefringence 0.22 (single crystal, at 1200 nm, 295 K, uniaxial negative)."], "structure": {"cell": {"a": 7.532, "c": 7.001}, "sites": [["Bi", "2c", "1/3", "2/3", 0], ["I", "6k", 0.3336, 0, 0.2572]], "relaxed_in": "r²SCAN+rVV10", "starting_structure": "a calculated one from the Materials Project"}, "ground_state": {"method": "r²SCAN+rVV10", "program": "dft", "energy_above_hull_meV_per_atom": 0, "magnetic_order": "none"}, "notes_on_the_results": {"notes": ["Every transition is moved up by 0.30 eV, which without the coupling would make the least direct gap 2.88 eV, as in HSE06. The coupling narrows r²SCAN's least direct gap by 1.31 eV, to 1.27 eV, which the shift makes 1.57 eV. It narrows r²SCAN's band gap by 1.31 eV, and the same change turns the 2.88 eV in HSE06 into 1.57 eV.", "Some polarisation reaches 1 per μm at 1.61 eV, and at 1.69 eV all of them do, a spread of 0.08 eV. By axis, it is first reached at 1.61 eV across c and 1.69 eV along c.", "Up to 9 eV, the mean ε₂, smoothed, has peaks of 9.2 at 2.9 eV and 8.6 at 4.6 eV.", "Light of 589 nm lies above the direct gap, so the index there is the real part of a complex one, which we haven't tested and which can change fast with the wavelength. The mean index doesn't rise from 656 nm to 486, where it is 3.51 and 3.24, so it has no Abbe number.", "Sunlight (AM1.5G) offers 26.4 mA/cm² above the band gap of 1.57 eV, of which a film 500 nm thick on a mirror, with no reflection at its front, absorbs 24.7. With only the radiative loss of a perfect absorber with that gap, a film's efficiency would be 29.0%.", "Without the coupling, by the same functional and shift, absorption would reach 1 per μm at 2.92 eV, which is 0.04 eV above its band gap of 2.88 eV; the index at 589 nm would be 2.94; the Abbe number would be 5.7; a film's efficiency would be 5.6%."]}, "run_times": {"this_property": ["r²SCAN single point, 2 runs (8 atoms): 8 s (36 k-points) and 12 s (150 k-points) on 4 vCPUs (AMD EPYC).", "r²SCAN single point with band energies, 3 runs (8 atoms, 36 k-points): from 8 s (bands at 3 k-points) to 15 s (bands at 38 k-points) on 4 vCPUs (AMD EPYC), summing to 34 s.", "HSE06 single point with band energies (8 atoms, 36 k-points, bands at 2 k-points): 27 s on 16 vCPUs (AMD EPYC).", "r²SCAN+SOC single point with band energies (8 atoms, 36 k-points, with a search for the band edges over many further k-points): 10 s on 16 vCPUs (AMD EPYC).", "r²SCAN+SOC single point with independent-particle optics (8 atoms, 4×4×4 k-mesh, 16×16×16 k-mesh for the optics, 116 empty bands): 28 min on 32 vCPUs (AMD EPYC).", "r²SCAN single point with independent-particle optics (8 atoms, 4×4×4 k-mesh, 16×16×16 k-mesh for the optics, 58 empty bands): 2.9 min on 16 vCPUs (AMD EPYC).", "r²SCAN single point with independent-particle optics (8 atoms, 4×4×4 k-mesh, 58 empty bands): 7.3 min on 4 vCPUs (AMD EPYC).", "Together these used 16 vCPU-hours."]}}